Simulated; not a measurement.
{"formula": "Rb3CaF6", "space_group": "P-1", "property": "electric field gradients and quadrupole couplings", "method": {"name": "r²SCAN", "program": "dft", "known_error": "In our tests on 74 crystals, none a known magnet or with a U, 83 quadrupole couplings lay typically 10% from the measured ones, but small ones can be far off, and in four salts with nearly degenerate d orbitals Fe's Mössbauer splittings were mostly 1.6 to 3 times too large."}, "notes": ["The gradients are for atoms at rest. Vzz is the tensor's principal value of largest size. A coupling is the size of eQVzz/h, for the isotope's tabulated quadrupole moment Q (Stone, IAEA, INDC(NDS)-0833, 2021). A site's number counts its element's sites in the structure's order.", "The gradients are those of the magnetic state, whose order, uneven filling of the orbitals or slight distortion can give a site a gradient or an asymmetry that the structure's symmetry forbids. Where it makes a site's atoms differ, the largest is given. An NQR line leaves out the hyperfine field of that order, which would split it.", "The remaining notes are on the crystal's structure and ground state.", "Where the moments lie on non-metals, the gap in r²SCAN can be far narrower than a hybrid functional's.", "r²SCAN can choose the wrong magnetic order, or give one to a crystal that really has none."], "caution": "Some of these results are doubtful; see the notes after them.", "values": {"sites": {"Rb1": {"Vzz_1e21_V_per_m2": 5.49, "asymmetry": 0.59, "Vzz_axis": "at 71° to its shortest bond (to F)", "isotope": "87Rb", "quadrupole_coupling_size_MHz": 17.7, "highest_NQR_line_MHz": 9.37}, "Rb2": {"Vzz_1e21_V_per_m2": -3.02, "asymmetry": 0.82, "Vzz_axis": "at 28° to its shortest bond (to F)", "isotope": "87Rb", "quadrupole_coupling_size_MHz": 9.75, "highest_NQR_line_MHz": 5.39}, "Ca": {"Vzz_1e21_V_per_m2": 4.77, "asymmetry": 0.59, "isotope": "43Ca", "quadrupole_coupling_size_MHz": 4.71, "highest_NQR_line_MHz": 0.972}, "F1": {"Vzz_1e21_V_per_m2": -0.61, "asymmetry": 0.72}, "F2": {"Vzz_1e21_V_per_m2": 2.34, "asymmetry": 0.09}, "F3": {"Vzz_1e21_V_per_m2": 23.5, "asymmetry": 0.05}}}, "structure": {"cell": {"a": 5.605, "b": 6.646, "c": 6.813, "alpha": 95.77, "beta": 113.6, "gamma": 114.42}, "sites": [["Rb", "1a", 0, 0, 0], ["Rb", "2i", 0.4591, 0.1866, 0.7283], ["Ca", "1g", 0, 0.5, 0.5], ["F", "2i", 0.0595, 0.7848, 0.3389], ["F", "2i", 0.2285, 0.7715, 0.8261], ["F", "2i", 0.501, 0.6025, 0.6179]], "relaxed_in": "r²SCAN", "starting_structure": "a calculated one from the Alexandria database"}, "ground_state": {"method": "r²SCAN", "program": "dft", "energy_above_hull_meV_per_atom": 70, "magnetic_order": "ferromagnetic", "kind_of_order_is_decided_in_this_method": false}, "notes_on_the_results": {"notes": ["Where the asymmetry is near 1, Vzz's sign and axis say little.", "The remaining notes are on the crystal's structure and ground state.", "The magnetic order is undecided, since the lowest states are too close to rank with confidence."]}, "run_times": {"this_property": ["r²SCAN single point with electric field gradients (10 atoms, 224 k-points, spin-polarised): 29 s on 16 vCPUs (Intel Xeon)."]}}